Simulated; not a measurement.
{"formula": "Pd2ZrTe3", "space_group": "P2_1/m", "property": "optical response and colour of a metal", "method": {"name": "r²SCAN+rVV10", "program": "dft", "known_error": "In our tests on 21 metals, its reflectance near 633 nm missed the measured one by 4 percentage points in the median, but by 19 to 28 in copper, TiN and AuAl₂, and in an earlier test by 38 in VN."}, "notes": ["The spectrum is that of independent particles, without local fields or spin–orbit coupling. The free electrons' damping isn't calculated, but taken as 0.1 eV. The transitions between bands are smeared by 0.1 eV, and their lifetimes, which would smooth peaks and dips, are left out.", "A reflectance is a flat surface's at normal incidence, and the colour is that of its mirror reflection in daylight. They and ε are means over polarisations. The film is free-standing and has that mean ε, and the sunlight is AM1.5G. The sphere is far smaller than the wavelength, and a value for a range is a mean over photon energy. The dip is the lowest clear local minimum from 390 to 750 nm, and its place is only rough.", "Local fields would change ε most for light polarised perpendicular to its layers.", "The lowest plasmon is taken as the first energy at which ε₁ rises through zero with an ε₂ under 2, or under 5 if that zero is sharp. The strongest peak of energy loss can lie far higher. Over 8 eV ε₁ often grazes zero, so the plasmon can be many eV wide, and another zero could have counted. Its energy hasn't been tested against measurement."], "values": {"unscreened_plasma_energy_of_free_electrons_eV": 2.52, "least_unscreened_plasma_energy_over_polarisations_eV": 1.39, "polarisation_of_plasmon_and_onset": "in the direction in which the crystal conducts best", "lowest_plasmon_eV": 16.62, "interband_onset_eV": null, "reflectance_percent": {"450 nm": 41, "550 nm": 36, "633 nm": 31, "650 nm": 30}, "permittivity_at_633_nm": {"ε1": 8.2, "ε2": 6.5}, "dip_in_reflectance": {"wavelength_nm": 730, "reflectance_percent": 26}, "interband_ε2": {"0.5 eV": 44, "0.75 eV": 24, "1 eV": 12, "1.25 eV": 8.3, "1.5 eV": 5.7, "2 eV": 6.6, "3 eV": 13, "5 eV": 6.5}, "colour_CIELAB": {"L*": 66, "a*": -3, "b*": -6, "C*": 7}, "sunlight_absorbed_by_an_opaque_piece_percent": 58, "daylight_through_a_10_nm_film_percent": 41, "width_of_hyperbolic_range_eV": 0.0, "absorption_of_a_small_sphere_in_water_um2_per_um3": {"400 to 700 nm": 11, "700 to 1350 nm": 11}, "mean_interband_ε2_from_800_to_2500_nm": 17}, "structure": {"cell": {"a": 7.452, "b": 4.02, "c": 10.548, "beta": 102.65}, "sites": [["Pd", "2e", 0.0608, 0.25, 0.4282], ["Pd", "2e", 0.5927, 0.25, 0.0878], ["Zr", "2e", 0.205, 0.25, 0.7055], ["Te", "2e", 0.5842, 0.25, 0.8307], ["Te", "2e", 0.7066, 0.25, 0.488], ["Te", "2e", 0.9678, 0.25, 0.1638]], "relaxed_in": "r²SCAN+rVV10", "starting_structure": "a calculated one from the Alexandria database"}, "ground_state": {"method": "r²SCAN+rVV10", "program": "dft", "energy_above_hull_meV_per_atom": 50, "magnetic_order": "none"}, "notes_on_the_results": {"notes": ["The free electrons' plasma energy is 2.52 eV (3.4 along b, 2.3 at 5° from a and 1.4 nearly perpendicular to the ab plane). The plasmon is given for light polarised in the direction in which the crystal conducts best. That polarisation's ε₁ first rises through zero at 1.55 eV, but with an ε₂ of 6.3 that is too damped to count as a plasmon. The lowest zero that is sharp, or has little loss, is the plasmon at 16.62 eV.", "Up to 8 eV, the mean ε₂ of the transitions between bands has a local peak of 13 at 2.9 eV. For light polarised in the direction in which the crystal conducts best, the ε₂ of the transitions between bands is already over 1 at 0.3 eV, the lowest energy that is looked at, so no onset is given. A clear window, in which it stays under 1 just above the plasmon, is looked for only where the plasmon lies under 5 eV.", "At 633 nm, depending on the polarisation, the reflectance runs from 29 to 34%, a contrast of 5 points.", "Between 0.5 and 5 eV, a small sphere of it in water absorbs with its most prominent peak at 1.40 eV, where its cross-section for each volume is 15 μm² per μm³ and ε is −3.3 + 7.2i for the polarisation that absorbs most. By 5 eV that cross-section has risen further, to 54. The sphere's plasmon needs ε₁ near −3.5 and a small ε₂.", "From 6.59 eV to 8 eV, the highest that is looked at, ε₁ is negative for one polarisation and positive for another, and that is the widest of several such stretches. But to count as hyperbolic it has to be larger in size than ε₂ in both, and no such range is 0.05 eV wide. Within that stretch it comes nearest at 7.75 eV, where ε is −0.84 + 5.6i at 36° from a and 0.75 + 5.0i at 49° from c."]}, "run_times": {"this_property": ["r²SCAN+rVV10 single point with independent-particle optics (12 atoms, 192 k-points, 213 bands, k·p interpolation between the k-points): 2.8 min on 16 vCPUs (Intel Xeon)."]}}